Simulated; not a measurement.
{"formula": "BaMnGaF7", "space_group": "C2/c", "property": "magnetocrystalline anisotropy and orbital moments", "method": {"name": "r²SCAN with spin–orbit coupling, in the projected form, by second variation, without the spins' canting", "program": "dft", "known_error": "On insulators with first-row d³ or high-spin d⁵ ions in our tests, it missed the measured anisotropy by up to 0.35 meV per magnetic atom. On eight of those in the DFT code, second variation missed by up to 0.13 meV, which was half of that crystal's measured value, and gave the wrong sign for one with a tiny anisotropy. r²SCAN has no unique form for spins that can tilt. On 60 random magnets with small cells, in the DFT code but with older PAW data and coarser k-meshes, the spin–orbit part in its multicollinear form, which we trust less, differed from the projected form's by a median of 21%, and had the other sign for 6."}, "notes": ["These values belong to the calculated collinear order, which may well not be the real one, and another order would have others.", "The anisotropy is for 0 K, and includes the dipolar energy.", "The remaining notes are on the crystal's structure and ground state.", "In our tests on five chlorides and bromides, the gap in r²SCAN with a U was up to 1.5 eV too narrow. We have tested no fluoride, whose gap may be several eV too narrow.", "r²SCAN+U can choose the wrong magnetic order, or give one to a crystal that really has none."], "values": {"anisotropy_constant_MJ_per_m3": 0.0093, "anisotropy_energy_meV_per_magnetic_atom": 0.0078, "easy_axis": "b", "hard_axis": "c", "direction_is_clear_of_the_known_error": false}, "structure": {"cell": {"a": 13.787, "b": 5.285, "c": 14.646, "beta": 91.2}, "sites": [["Ba", "8f", 0.1901, 0.4554, 0.1212], ["Mn", "4a", 0, 0, 0], ["Mn", "4e", 0, 0.9547, 0.25], ["Ga", "8f", 0.1192, 0.4955, 0.8744], ["F", "8f", 0.0059, 0.3892, 0.6586], ["F", "8f", 0.0572, 0.0847, 0.1286], ["F", "8f", 0.0815, 0.3312, 0.4807], ["F", "8f", 0.1201, 0.2209, 0.2976], ["F", "8f", 0.1291, 0.1989, 0.9527], ["F", "8f", 0.1643, 0.2855, 0.7777], ["F", "8f", 0.2483, 0.443, 0.4114]], "relaxed_in": "r²SCAN+U (U = 1.7 eV on Mn)", "starting_structure": "a measured one from the Crystallography Open Database"}, "ground_state": {"method": "r²SCAN+U", "program": "dft", "energy_above_hull_meV_per_atom": 0, "magnetic_order": "ferrimagnetic", "kind_of_order_is_decided_in_this_method": false}, "notes_on_the_results": {"notes": ["In the calculated order, spins are opposed in all of the Mn1–Mn2 pairs at 3.67 Å and in none of the Mn1–Mn1 pairs at 5.28 Å. An element's sites are numbered as they come in the structure. The real crystal's pattern can be another.", "Spin–orbit coupling is added to the collinear state by second variation. In r²SCAN the spin moments within atomic spheres are Mn1 4.21, Mn2 −4.22 μB. This calculation leaves out the U, so its moments and gap differ from the ground state's. Without spin–orbit coupling, and on a rough k-mesh, the gap is about 3.4 eV.", "The easiest direction comes out as b. Spins along [1 0 0.02] cost 0.0078 meV per magnetic atom more, and along c, the hardest, 0.0845. The barrier between the first two is K = 0.0093 MJ/m³. K is less than semilocal functionals usually miss by in an insulator, so which direction is easier isn't settled.", "In meV per magnetic atom, the energy along [1 0 0.02] less that along b is made of −0.0012 from spin–orbit coupling in second variation and +0.0090 from the dipolar fields between the atoms (without a sample's shape). Half the change in each element's spin–orbit energy is Ba −0.0006, Mn −0.0004, Ga +0.0003, F −0.0003. That splits what two elements cause together equally between them, and would add up to the first part if second order were exact.", "Orbital moments projected on orthogonalised (Löwdin) atomic orbitals are all under 0.002 μB.", "The dipolar part is summed over the spin density of the run without spin–orbit coupling. It leaves out each atom's field on itself, taking an atom to be all the points that lie nearest to it. With touching spheres as the atoms, it would be +0.0065 meV per magnetic atom, in place of +0.0090.", "In its projected form, r²SCAN sees the spin density only along the direction that is being tested, so a tilt of the spins away from that direction has no exchange field. Symmetry lets the spins cant when they lie along some of these directions. The projected form leaves out the energy of that canting, which can exceed the whole anisotropy, and reverse its sign. Second variation in the multicollinear form, which includes canting but can also give an ion a false anisotropy, above all one of spin ½, would make the whole energy along [1 0 0.02] less that along b +0.0051 meV per magnetic atom, in place of +0.0078.", "The finest k-mesh has 192 points, with a smearing of 0.05 eV. The directions are compared by their free energies at that smearing. The PAW data and the cutoff, of 627 eV, are the defaults of the DFT code.", "The remaining notes are on the crystal's structure and ground state.", "Its opposed Mn moments are equal, as in an antiferromagnet, and it counts as ferrimagnetic only because no symmetry relates their sites."]}, "run_times": {"this_property": ["r²SCAN single point (40 atoms, 24 k-points, spin-polarised): 53 s on 8 vCPUs (Intel Xeon).", "NumPy and SciPy, dipolar sum over the spin density: 47 s on 8 vCPUs (Intel Xeon).", "r²SCAN single point with force-theorem magnetic anisotropy, continued from the converged state, 3 runs (40 atoms, 24 k-points, spin-polarised): from 1.8 min to 6.9 min (192-point k-mesh for the non-self-consistent bands) on 8 vCPUs (Intel Xeon), summing to 14 min.", "Together these used 2.1 vCPU-hours."]}}